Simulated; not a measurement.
{"formula": "CoPt(NH3)4(C2O4)2·4H2O", "space_group": "I222", "property": "magnetic ordering temperature, exchange couplings and magnons", "method": {"name": "r²SCAN+U+rVV10 (U = 2.3 eV on Co) fit to collinear orders' energies, with a classical Monte Carlo", "program": "The DFT code and UppASD 6.0.2", "known_error": "On oxides and fluorides with a U it was mostly too low, and came within a quarter of the measured ordering temperature for 7 of 9 in our first test but only 1 of 11 in a second, where it gave 0.1 to 2 times the measured one, and it was far too high for a ferromagnetic iodide."}, "notes": ["These values belong to the calculated collinear order, which may well not be the real one, and another order would have others.", "The couplings are from the energies of collinear orders, with the relaxed crystal held. 8 runs were made, in cells of up to 84 atoms. The k-meshes have 18 to 25 points.", "The model leaves out anisotropy, which can hold a collinear order against a small gain.", "The Curie–Weiss temperature is much rougher than an ordering temperature, and can have the wrong sign where couplings compete.", "A coupling's neighbours are the number of such pairs that an atom of its first site has, on average.", "With the same couplings, quantum spins S would have mean-field and Curie–Weiss temperatures (S + 1)/S times as large as these classical ones.", "With a U the couplings and magnons may still be too strong. Classical spins order too low, which can hide that in the temperature.", "The values leave out spin–orbit coupling.", "The remaining notes are on the crystal's structure and ground state.", "In our tests on oxides, the gap in r²SCAN with a U missed measured ones by 0.5 eV on average, and was about as often too wide as too narrow.", "With spin–orbit coupling a gap in r²SCAN+U+rVV10 is usually too narrow, so it needn't be nearer the real one than the gap without.", "r²SCAN+U+rVV10 can choose the wrong magnetic order, or give one to a crystal that really has none."], "caution": "Some of these results are doubtful; see the notes after them.", "structure": {"cell": {"a": 7.085, "b": 7.077, "c": 15.076}, "sites": [["N", "8k", 0.2074, 0.0025, 0.405], ["H", "8k", 0.0056, 0.3895, 0.3138], ["H", "8k", 0.1395, 0.4983, 0.5541], ["H", "8k", 0.1491, 0.0182, 0.3434], ["H", "8k", 0.2007, 0.387, 0.9125], ["H", "8k", 0.2124, 0.3821, 0.0959], ["Co", "2a", 0, 0, 0], ["Pt", "2c", 0, 0, 0.5], ["C", "8k", 0.0061, 0.11, 0.1821], ["O", "4e", 0.2834, 0, 0], ["O", "4j", 0, 0.5, 0.3533], ["O", "8k", 0.0039, 0.1899, 0.1068], ["O", "8k", 0.0176, 0.1884, 0.2555]], "relaxed_in": "r²SCAN+U+rVV10 (U = 2.3 eV on Co)", "starting_structure": "a calculated one from the Open Quantum Materials Database"}, "values": {"curie_temperature_K": null, "mean_field_temperature_K": null, "curie_weiss_temperature_K": -1.1, "model_keeps_the_order": false, "magnon_bandwidth_meV": null, "mean_spins_with_what_they_induce_μB": {"Co": 3.0}, "chief_couplings": [{"pair": "Co–Co", "distance_Å": 7.09, "neighbours": 2, "J_meV": -0.14}]}, "ground_state": {"method": "r²SCAN+U+rVV10", "program": "dft", "energy_above_hull_meV_per_atom": 47, "magnetic_order": "ferromagnetic", "kind_of_order_is_decided_in_this_method": false}, "notes_on_the_results": {"notes": ["They are fitted to E = −Σ J e·e over pairs of unit vectors, so a positive J favours parallel spins. There are 3 couplings, out to 9.0 Å, which take in those of longer bonds. Of the couplings, 2 are too small to tell from none, and taken as none. The fit misses the energies by 0.00 meV per spin, where those energies span 0.28 meV per spin. One of the orders lies 0.28 meV per spin below the calculated order.", "All of one atom's couplings add up to: Co −0.28 meV.", "Cooled in UppASD, the model ends in a spiral or canted state, 0.28 meV per spin below this order. In that state the Co–Co pairs at 7.09 Å that are parallel in this order have a mean cosine of −1.00.", "In a classical Monte Carlo (UppASD) it is disordered even at a twenty-fifth of the 1.1 K of mean field, so no ordering temperature or magnons are given. Its couplings of over a twentieth of the strongest join the spins only into chains.", "The remaining notes are on the crystal's structure and ground state.", "The magnetic order is undecided, since the lowest states are too close to rank with confidence. The spins lie 7.1 Å or more apart and hardly couple, so they would be paramagnetic at all but the lowest temperatures."]}, "run_times": {"this_property": ["r²SCAN+U+rVV10 single point, 8 runs (84 atoms, spin-polarised): from 31 s (18 k-points) to 87 s (25 k-points) on 16 vCPUs, summing to 5.6 min.", "UppASD, classical Heisenberg Monte Carlo temperature scan with the model's ground state (1 spin and 1 coupling per cell, supercells of some thousands of spins): 14 s on 16 vCPUs (AMD EPYC).", "Together these used 94 vCPU-minutes."]}}